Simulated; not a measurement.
{"formula": "Rb3CaGe2Cl9", "space_group": "P-3m1", "property": "refractive index and optical absorption", "method": {"name": "r²SCAN+rVV10 by independent particles, moved to HSE06's gap, without excitons, local fields, phonons or spin–orbit coupling", "program": "dft", "known_error": "In our tests on 54 crystals with direct gaps over 1.2 eV, it missed the refractive index measured below the gap by 3% on average, while Abbe numbers were about a quarter too high, and absorption near the edge was often only half the measured."}, "notes": ["The onsets share the error of HSE06's gap. In our tests on 31 oxides and halides of Zn, Cd, Ga, In, Ge, Sn or Sb, HSE06's gap was nearly always narrower than the measured one, by 0.55 eV on average.", "The remaining notes are on the crystal's structure and ground state.", "The gap of a halide in r²SCAN+rVV10 is typically 25 to 35% too narrow, by our tests."], "structure": {"cell": {"a": 7.425, "c": 9.098}, "sites": [["Rb", "1a", 0, 0, 0], ["Rb", "2d", "1/3", "2/3", 0.33], ["Ca", "1b", 0, 0, 0.5], ["Ge", "2d", "1/3", "2/3", 0.8378], ["Cl", "3e", 0.5, 0, 0], ["Cl", "6i", 0.1688, 0.8312, 0.6698]], "relaxed_in": "r²SCAN+rVV10", "starting_structure": "a calculated one from the Alexandria database"}, "values": {"refractive_index_at_long_wavelengths": 1.92, "electronic_permittivity": 3.68, "refractive_index_at_589_nm": 2.01, "refractive_index_at_589_nm_by_polarisation": {"across c": 2.02, "along c": 2.0}, "birefringence_at_long_wavelengths": 0.009, "birefringence_at_589_nm": 0.014, "abbe_number": 12, "onset_of_direct_absorption_at_1_per_μm_eV": 3.34, "onset_above_band_gap_eV": 0.08, "onset_of_direct_absorption_at_10_per_μm_eV": 3.62, "direct_absorption_at_589_nm_per_μm": 0, "efficiency_of_an_ideal_solar_cell_0.5_μm_thick_by_direct_absorption_percent": 2.1}, "ground_state": {"method": "r²SCAN+rVV10", "program": "dft", "energy_above_hull_meV_per_atom": 55, "magnetic_order": "none"}, "notes_on_the_results": {"notes": ["Every transition is moved up by 0.52 eV, which makes the least direct gap 3.26 eV, as in HSE06. That is also its band gap.", "The transition across r²SCAN+rVV10's least direct gap, at Γ, is allowed: its Kane energy 2|p|²/m is 2.01 eV, as a mean over polarisations (0.00 across c and 6.0 along c).", "Some polarisation reaches 1 per μm at 3.27 eV, and at 3.46 eV all of them do, a spread of 0.19 eV. By axis, it is first reached at 3.46 eV across c and 3.27 eV along c.", "Up to 10 eV, the mean ε₂, smoothed by 0.1 eV, has 5 peaks, of which the lowest in energy and the most prominent are 4.2 at 4.4 eV, 2.7 at 5.4 eV, 4.2 at 6.9 eV and 3.1 at 7.8 eV."]}, "run_times": {"this_property": ["HSE06 single point with band energies (15 atoms, 18 k-points, bands at 1 k-point): 15 s on 16 vCPUs (Intel Xeon).", "r²SCAN+rVV10 single point with independent-particle optics (15 atoms, 36 k-points, 146 bands, k·p interpolation between the k-points): 65 s on 4 vCPUs (Intel Xeon).", "r²SCAN+rVV10 single point with independent-particle optics (15 atoms, 36 k-points, 1 k-point for the optics, 38 empty bands): 37 s on 4 vCPUs (Intel Xeon).", "Together these used 11 vCPU-minutes."]}}